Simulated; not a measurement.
{"series": "Ions by the loss of X from MoH2X, in the gas", "what_changes": "the ligand X", "about": "These values are gathered from the members' own records, and the series may have further members that aren't given here. A pair of members is compared in the methods that have both. The methods disagree on it if two put it in opposite orders, each by more than any stated margin, and it's otherwise too close to tell if one is within that margin. Signs are counted likewise. A percentage is null where the mean size is within the margin. Agreement between methods doesn't show that they're right.", "quantities": [{"quantity": "the threshold at 0 K of dissociative attachment, with the electron on what is lost, in eV", "methods_and_checks": ["A threshold is the least energy that an electron has to bring for the parts at rest, with no barrier or resonance calculated, and a negative one means that the step gives out energy. Single points in PySCF, in a triple-zeta basis with diffuse functions (quadruple zeta for CCSD(T)), on ωB97X-D3(BJ) structures, with a shared spin–orbit shift and, unless the value is vertical, zero-point energy. A member may never have been made. Each ion has the lowest form that any start reached. Other isomers weren't searched for, and may lie lower. Thresholds of attachment aren't checked against measurements."], "members": [{"member": "e⁻ + MoCpH2 → MoH2 + Cp⁻ (X = Cp)", "ωB97M-V": 1.71, "PBE0-D3(BJ)": 1.63, "r²SCAN-D4": 1.54, "B2GP-PLYP-D3(BJ)": 1.81, "CCSD(T)": 1.78}, {"member": "e⁻ + Mo(EtCp)H2 → MoH2 + EtCp⁻ (X = EtCp, ethylcyclopentadienyl)", "ωB97M-V": 1.83, "PBE0-D3(BJ)": 1.74, "r²SCAN-D4": 1.63, "B2GP-PLYP-D3(BJ)": 1.94, "CCSD(T)": 1.89}, {"member": "e⁻ + Mo(iPrCp)H2 → MoH2 + iPrCp⁻ (X = iPrCp, isopropylcyclopentadienyl)", "ωB97M-V": 1.8, "PBE0-D3(BJ)": 1.72, "r²SCAN-D4": 1.59, "B2GP-PLYP-D3(BJ)": 1.91}, {"member": "e⁻ + MoH3 → MoH2 + H⁻ (X = H)", "ωB97M-V": 1.69, "PBE0-D3(BJ)": 1.75, "r²SCAN-D4": 1.76, "B2GP-PLYP-D3(BJ)": 1.86, "CCSD(T)": 1.69}, {"member": "e⁻ + MoH2F → MoH2 + F⁻ (X = F)", "ωB97M-V": 1.9, "PBE0-D3(BJ)": 1.84, "r²SCAN-D4": 1.96, "B2GP-PLYP-D3(BJ)": 1.85, "CCSD(T)": 1.84}, {"member": "e⁻ + MoH2Cl → MoH2 + Cl⁻ (X = Cl)", "ωB97M-V": 0.39, "PBE0-D3(BJ)": 0.39, "r²SCAN-D4": 0.44, "B2GP-PLYP-D3(BJ)": 0.47, "CCSD(T)": 0.39}], "agreement": {"margin": 0.05, "all methods": {"on_each_member's_sign": {"agree": 6, "disagree": 0}, "on_each_pair's_order": {"agree": 6, "disagree": 5, "too_close_to_tell": 4}}, "PBE0-D3(BJ) against ωB97M-V": {"on_each_member's_sign": {"agree": 6, "disagree": 0}, "on_each_pair's_order": {"agree": 11, "disagree": 0, "too_close_to_tell": 4}, "mean_difference": -0.0417, "mean_absolute_difference_as_percent_of_the_mean_size": 4.0, "mean_absolute_difference_in_changes_between_members_as_percent_of_their_mean_size": 12.5}, "r²SCAN-D4 against ωB97M-V": {"on_each_member's_sign": {"agree": 6, "disagree": 0}, "on_each_pair's_order": {"agree": 10, "disagree": 2, "too_close_to_tell": 3}, "mean_difference": -0.0667, "mean_absolute_difference_as_percent_of_the_mean_size": 8.2, "mean_absolute_difference_in_changes_between_members_as_percent_of_their_mean_size": 29.8}, "B2GP-PLYP-D3(BJ) against ωB97M-V": {"on_each_member's_sign": {"agree": 6, "disagree": 0}, "on_each_pair's_order": {"agree": 8, "disagree": 2, "too_close_to_tell": 5}, "mean_difference": 0.0867, "mean_absolute_difference_as_percent_of_the_mean_size": 6.7, "mean_absolute_difference_in_changes_between_members_as_percent_of_their_mean_size": 14.9}, "CCSD(T) against ωB97M-V": {"on_each_member's_sign": {"agree": 5, "disagree": 0}, "on_each_pair's_order": {"agree": 8, "disagree": 0, "too_close_to_tell": 2}, "mean_difference": 0.014, "mean_absolute_difference_as_percent_of_the_mean_size": 2.5, "mean_absolute_difference_in_changes_between_members_as_percent_of_their_mean_size": 10.1}}}, {"quantity": "the threshold at 0 K of dissociative ionisation, in eV", "methods_and_checks": ["A threshold is the least energy that an electron has to bring for the parts at rest, with no barrier or resonance calculated, and a negative one means that the step gives out energy. Single points in PySCF, in a triple-zeta basis with diffuse functions (quadruple zeta for CCSD(T)), on ωB97X-D3(BJ) structures, with a shared spin–orbit shift and, unless the value is vertical, zero-point energy. A member may never have been made. Each ion has the lowest form that any start reached. Other isomers weren't searched for, and may lie lower. The check that follows covers only the members that are marked as within it. On 16 measured thresholds of dissociative ionisation (of halomethanes, three hydrides and three carbonyls), ωB97M-V is off by a mean of 0.25 eV (2.1%), which passes the limit of 3% that was set beforehand, as do its trends."], "members": [{"member": "e⁻ + MoCpH2 → MoH2⁺ (rearranged) + Cp + 2 e⁻ (X = Cp)", "note": "MoH2⁺ has 1 new H–H contact at a bonding distance (0.77 Å). So this value isn't comparable with an intact ion's.", "ωB97M-V": 10.49, "PBE0-D3(BJ)": 10.47, "r²SCAN-D4": 10.55, "B2GP-PLYP-D3(BJ)": 10.6, "CCSD(T)": 10.61}, {"member": "e⁻ + Mo(EtCp)H2 → MoH2⁺ (rearranged) + EtCp + 2 e⁻ (X = EtCp, ethylcyclopentadienyl)", "note": "MoH2⁺ has 1 new H–H contact at a bonding distance (0.77 Å). So this value isn't comparable with an intact ion's. ", "ωB97M-V": 10.49, "PBE0-D3(BJ)": 10.47, "r²SCAN-D4": 10.53, "B2GP-PLYP-D3(BJ)": 10.63, "CCSD(T)": 10.63}, {"member": "e⁻ + Mo(iPrCp)H2 → MoH2⁺ (rearranged) + iPrCp + 2 e⁻ (X = iPrCp, isopropylcyclopentadienyl)", "note": "MoH2⁺ has 1 new H–H contact at a bonding distance (0.77 Å). So this value isn't comparable with an intact ion's. ", "ωB97M-V": 10.51, "PBE0-D3(BJ)": 10.48, "r²SCAN-D4": 10.54, "B2GP-PLYP-D3(BJ)": 10.64}, {"member": "e⁻ + MoH3 → MoH2⁺ (rearranged) + H + 2 e⁻ (X = H)", "note": "MoH2⁺ has 1 new H–H contact at a bonding distance (0.77 Å). So this value isn't comparable with an intact ion's.", "ωB97M-V": 9.45, "PBE0-D3(BJ)": 9.45, "r²SCAN-D4": 9.76, "B2GP-PLYP-D3(BJ)": 9.33, "CCSD(T)": 9.43}, {"member": "e⁻ + MoH2F → MoH2⁺ (rearranged) + F + 2 e⁻ (X = F)", "note": "MoH2⁺ has 1 new H–H contact at a bonding distance (0.77 Å). So this value isn't comparable with an intact ion's.", "ωB97M-V": 12.23, "PBE0-D3(BJ)": 12.17, "r²SCAN-D4": 12.57, "B2GP-PLYP-D3(BJ)": 12.16, "CCSD(T)": 12.2}, {"member": "e⁻ + MoH2Cl → MoH2⁺ (rearranged) + Cl + 2 e⁻ (X = Cl)", "note": "MoH2⁺ has 1 new H–H contact at a bonding distance (0.77 Å). So this value isn't comparable with an intact ion's.", "ωB97M-V": 10.97, "PBE0-D3(BJ)": 11.03, "r²SCAN-D4": 11.34, "B2GP-PLYP-D3(BJ)": 10.94, "CCSD(T)": 10.93}], "agreement": {"margin": 0.05, "all methods": {"on_each_member's_sign": {"agree": 6, "disagree": 0}, "on_each_pair's_order": {"agree": 12, "disagree": 0, "too_close_to_tell": 3}}, "PBE0-D3(BJ) against ωB97M-V": {"on_each_member's_sign": {"agree": 6, "disagree": 0}, "on_each_pair's_order": {"agree": 12, "disagree": 0, "too_close_to_tell": 3}, "mean_difference": -0.0117, "mean_absolute_difference_as_percent_of_the_mean_size": 0.3, "mean_absolute_difference_in_changes_between_members_as_percent_of_their_mean_size": 4.5}, "r²SCAN-D4 against ωB97M-V": {"on_each_member's_sign": {"agree": 6, "disagree": 0}, "on_each_pair's_order": {"agree": 12, "disagree": 0, "too_close_to_tell": 3}, "mean_difference": 0.192, "mean_absolute_difference_as_percent_of_the_mean_size": 1.8, "mean_absolute_difference_in_changes_between_members_as_percent_of_their_mean_size": 18.6}, "B2GP-PLYP-D3(BJ) against ωB97M-V": {"on_each_member's_sign": {"agree": 6, "disagree": 0}, "on_each_pair's_order": {"agree": 12, "disagree": 0, "too_close_to_tell": 3}, "mean_difference": 0.0267, "mean_absolute_difference_as_percent_of_the_mean_size": 0.9, "mean_absolute_difference_in_changes_between_members_as_percent_of_their_mean_size": 13.3}, "CCSD(T) against ωB97M-V": {"on_each_member's_sign": {"agree": 5, "disagree": 0}, "on_each_pair's_order": {"agree": 9, "disagree": 0, "too_close_to_tell": 1}, "mean_difference": 0.034, "mean_absolute_difference_as_percent_of_the_mean_size": 0.7, "mean_absolute_difference_in_changes_between_members_as_percent_of_their_mean_size": 8.4}}}, {"quantity": "the threshold at 0 K of dissociative attachment, with the electron on what remains, in eV", "methods_and_checks": ["A threshold is the least energy that an electron has to bring for the parts at rest, with no barrier or resonance calculated, and a negative one means that the step gives out energy. Single points in PySCF, in a triple-zeta basis with diffuse functions (quadruple zeta for CCSD(T)), on ωB97X-D3(BJ) structures, with a shared spin–orbit shift and, unless the value is vertical, zero-point energy. A member may never have been made. Each ion has the lowest form that any start reached. Other isomers weren't searched for, and may lie lower. Thresholds of attachment aren't checked against measurements."], "members": [{"member": "e⁻ + MoCpH2 → MoH2⁻ + Cp (X = Cp)", "ωB97M-V": 2.48, "PBE0-D3(BJ)": 2.37, "r²SCAN-D4": 2.26, "B2GP-PLYP-D3(BJ)": 2.71, "CCSD(T)": 2.52}, {"member": "e⁻ + Mo(EtCp)H2 → MoH2⁻ + EtCp (X = EtCp, ethylcyclopentadienyl)", "ωB97M-V": 2.48, "PBE0-D3(BJ)": 2.37, "r²SCAN-D4": 2.24, "B2GP-PLYP-D3(BJ)": 2.74, "CCSD(T)": 2.55}, {"member": "e⁻ + Mo(iPrCp)H2 → MoH2⁻ + iPrCp (X = iPrCp, isopropylcyclopentadienyl)", "ωB97M-V": 2.5, "PBE0-D3(BJ)": 2.38, "r²SCAN-D4": 2.24, "B2GP-PLYP-D3(BJ)": 2.74}, {"member": "e⁻ + MoH3 → MoH2⁻ + H (X = H)", "ωB97M-V": 1.44, "PBE0-D3(BJ)": 1.34, "r²SCAN-D4": 1.47, "B2GP-PLYP-D3(BJ)": 1.44, "CCSD(T)": 1.34}, {"member": "e⁻ + MoH2F → MoH2⁻ + F (X = F)", "ωB97M-V": 4.22, "PBE0-D3(BJ)": 4.07, "r²SCAN-D4": 4.28, "B2GP-PLYP-D3(BJ)": 4.27, "CCSD(T)": 4.11}, {"member": "e⁻ + MoH2Cl → MoH2⁻ + Cl (X = Cl)", "ωB97M-V": 2.96, "PBE0-D3(BJ)": 2.92, "r²SCAN-D4": 3.04, "B2GP-PLYP-D3(BJ)": 3.04, "CCSD(T)": 2.84}], "agreement": {"margin": 0.05, "all methods": {"on_each_member's_sign": {"agree": 6, "disagree": 0}, "on_each_pair's_order": {"agree": 12, "disagree": 0, "too_close_to_tell": 3}}, "PBE0-D3(BJ) against ωB97M-V": {"on_each_member's_sign": {"agree": 6, "disagree": 0}, "on_each_pair's_order": {"agree": 12, "disagree": 0, "too_close_to_tell": 3}, "mean_difference": -0.105, "mean_absolute_difference_as_percent_of_the_mean_size": 3.9, "mean_absolute_difference_in_changes_between_members_as_percent_of_their_mean_size": 4.0}, "r²SCAN-D4 against ωB97M-V": {"on_each_member's_sign": {"agree": 6, "disagree": 0}, "on_each_pair's_order": {"agree": 12, "disagree": 0, "too_close_to_tell": 3}, "mean_difference": -0.0917, "mean_absolute_difference_as_percent_of_the_mean_size": 5.5, "mean_absolute_difference_in_changes_between_members_as_percent_of_their_mean_size": 18.6}, "B2GP-PLYP-D3(BJ) against ωB97M-V": {"on_each_member's_sign": {"agree": 6, "disagree": 0}, "on_each_pair's_order": {"agree": 12, "disagree": 0, "too_close_to_tell": 3}, "mean_difference": 0.143, "mean_absolute_difference_as_percent_of_the_mean_size": 5.3, "mean_absolute_difference_in_changes_between_members_as_percent_of_their_mean_size": 13.2}, "CCSD(T) against ωB97M-V": {"on_each_member's_sign": {"agree": 5, "disagree": 0}, "on_each_pair's_order": {"agree": 9, "disagree": 0, "too_close_to_tell": 1}, "mean_difference": -0.044, "mean_absolute_difference_as_percent_of_the_mean_size": 3.2, "mean_absolute_difference_in_changes_between_members_as_percent_of_their_mean_size": 8.8}}}]}